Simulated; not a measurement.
{"formula": "LiMoFeAl", "space_group": "F-43m", "property": "band gap", "method": {"name": "HSE06, without phonons or spin–orbit coupling", "program": "dft", "known_error": "In our tests HSE06 closed several narrow gaps, of up to 0.3 eV, and an optical one of 0.75 eV. A zero can also be false where the real crystal has a lower symmetry."}, "notes": ["The remaining notes are on the crystal's structure and ground state.", "r²SCAN puts the magnetic metals Cr, Fe and Co too low in energy beside many of their compounds, so one that has been made can seem unstable, most of all where that element is among its competing phases."], "structure": {"cell": {"a": 5.81}, "sites": [["Li", "4a", 0, 0, 0], ["Mo", "4c", 0.25, 0.25, 0.25], ["Fe", "4b", 0.5, 0.5, 0.5], ["Al", "4d", 0.75, 0.75, 0.75]], "relaxed_in": "r²SCAN", "starting_structure": "a calculated one from the Open Quantum Materials Database"}, "values": {"band_gap_eV": 0.0}, "ground_state": {"method": "r²SCAN", "program": "dft", "energy_above_hull_meV_per_atom": 148, "band_gap_eV": 0.0, "magnetic_order": "none"}, "notes_on_the_results": {"notes": ["The valence and conduction bands overlap, by at least 0.21 eV."]}, "run_times": {"this_property": ["HSE06 single point with band energies (4 atoms, 7×7×7 k-mesh, bands at 3 k-points): 11 s on 16 vCPUs (Intel Xeon)."]}}